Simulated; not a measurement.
{"formula": "Ba3SrSi8O8N8", "space_group": "P1", "property": "second-order optical susceptibility", "method": {"name": "r²SCAN perturbation theory to third order, for the electrons at low frequency with the ions held", "program": "The DFT code, with our own scripts for the figures over directions", "known_error": "In our tests on 17 crystals with gaps over 1.5 eV in r²SCAN, a main entry was typically 15% from the one measured with infrared light and at worst 3 times it, in NaNO₂, and small entries were far rougher."}, "notes": ["The response has local fields but no excitons, and keeps r²SCAN's own gap, which is about 4.4 eV on its k-mesh, though a mesh can miss the band edges.", "d is half of χ⁽²⁾, in Voigt's notation with x along a, y along b and z normal to both. Symmetry, and Kleinman's at low frequency, gives the entries that aren't listed, and all change sign in the inverted crystal.", "A powder's d is Kurtz and Perry's root mean square over orientations, which ignores phase matching. The largest d is a size, without its sign.", "Miller's ratio is the powder's d over the cube of the mean linear susceptibility.", "The remaining notes are on the crystal's structure and ground state.", "The gap in r²SCAN is typically 20 to 30% too narrow, by our tests."], "values": {"powder_d_pm_per_V": 0.75, "largest_d_with_pump_and_harmonic_polarised_alike_pm_per_V": 0.88, "light_polarised_for_that_d": "at θ = 66° from z and φ = 56° from x", "d_pm_per_V": {"d13": 0.8, "d12": 0.77, "d11": -0.74, "d32": 0.12, "d16": 0.1, "d33": -0.1, "d14": -0.04, "d31": 0.02, "d22": -0.02, "d23": 0.0}, "refractive_indices_for_light_polarised": {"at θ = 6° from z and φ = 68° from x": 1.822, "at θ = 84° from z and φ = −94° from x": 1.859, "at θ = 88° from z and φ = 175° from x": 1.88}, "miller_ratio_pm_per_V": 0.052}, "structure": {"cell": {"a": 4.805, "b": 5.502, "c": 14.326, "alpha": 88.92, "beta": 89.24, "gamma": 90.03}, "sites": [["Ba", "1a", 0, 0, 0], ["Ba", "1a", 0.0043, 0.5052, 0.4449], ["Ba", "1a", 0.5022, 0.9864, 0.4973], ["Sr", "1a", 0.4815, 0.4734, 0.9388], ["Si", "1a", 0.4417, 0.9837, 0.7758], ["Si", "1a", 0.4461, 0.4908, 0.672], ["Si", "1a", 0.4679, 0.2013, 0.1717], ["Si", "1a", 0.4668, 0.6947, 0.2652], ["Si", "1a", 0.9642, 0.9992, 0.2714], ["Si", "1a", 0.9709, 0.5023, 0.1678], ["Si", "1a", 0.9436, 0.2961, 0.7708], ["Si", "1a", 0.9473, 0.7995, 0.6767], ["O", "1a", 0.0059, 0.0434, 0.3813], ["O", "1a", -0.0123, 0.3685, 0.878], ["O", "1a", 0, 0.8746, 0.5687], ["O", "1a", 0.0348, 0.5503, 0.0585], ["O", "1a", 0.508, 0.1465, 0.0623], ["O", "1a", 0.508, 0.6224, 0.3739], ["O", "1a", 0.4889, 0.913, 0.8842], ["O", "1a", 0.5048, 0.4409, 0.563], ["N", "1a", 0.1136, 0.7202, 0.2409], ["N", "1a", 0.0909, 0.0127, 0.7499], ["N", "1a", 0.1162, 0.2221, 0.1998], ["N", "1a", 0.0933, 0.5143, 0.6971], ["N", "1a", 0.5877, 0.2713, 0.7485], ["N", "1a", 0.5914, 0.7731, 0.7002], ["N", "1a", 0.6164, 0.9776, 0.242], ["N", "1a", 0.619, 0.4806, 0.1941]], "relaxed_in": "r²SCAN", "starting_structure": "a calculated one from the Materials Project"}, "ground_state": {"method": "r²SCAN", "program": "dft", "energy_above_hull_meV_per_atom": 3, "magnetic_order": "none"}, "run_times": {"this_property": ["r²SCAN DFPT Raman tensors and χ⁽²⁾ with their ground state (28 atoms, 24 k-points, 40-point k-mesh for the density and further k-points of its own for the field's response): 2.1 min on 16 vCPUs (AMD EPYC)."]}}